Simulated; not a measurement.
{"series": "added Cl, on bare Mo(211)", "what_changes": "the coverage", "about": "These values are gathered from the members' own records, and the series may have further members that aren't given here. A pair of members is compared in the methods that have both. The methods disagree on it if two put it in opposite orders, each by more than any stated margin, and it's otherwise too close to tell if one is within that margin. Signs are counted likewise. A percentage is null where the mean size is within the margin. Agreement between methods doesn't show that they're right.", "quantities": [{"quantity": "the mean energy of 1/2 Cl₂(g) → Cl(surface), in eV", "methods_and_checks": ["r²SCAN+rVV10, on the lowest structures that a search on learned potentials and DFT's relaxations found. A mean or a change counts from the starting surface. RPBE and rev-vdW-DF2 are single points on the r²SCAN+rVV10 structures and lattice, and of those only rev-vdW-DF2 has dispersion. The cell keeps the untreated lattice, so a modified layer can be strained. Energies have no zero-point, thermal or spin–orbit terms, and none is a barrier. Against measurements, r²SCAN+rVV10 overbound atoms on metals by a mean 12% of their bonds (28% for halogens), where RPBE erred by 5%, and its shifts of levels were off by 38%. Both missed our marks."], "members": [{"member": "1.0 per nm², or 1/8 for each (1×1) cell of the unreconstructed face", "note": "The added atoms lie on the surface, and break none of its back bonds. Its own record lists a doubt.", "r²SCAN+rVV10": -3.54, "RPBE": -2.96, "rev-vdW-DF2": -3.28}, {"member": "2.1 per nm², or 1/4 for each (1×1) cell of the unreconstructed face", "note": "The added atoms lie on the surface, and break none of its back bonds. Its own record lists a doubt.", "r²SCAN+rVV10": -3.61, "RPBE": -3.02, "rev-vdW-DF2": -3.34}, {"member": "4.1 per nm², or 1/2 for each (1×1) cell of the unreconstructed face", "note": "The added atoms lie on the surface, and break none of its back bonds. Its own record lists a doubt.", "r²SCAN+rVV10": -3.62, "RPBE": -3.0, "rev-vdW-DF2": -3.34}, {"member": "6.2 per nm², or 3/4 for each (1×1) cell of the unreconstructed face", "note": "The added atoms lie on the surface, and break none of its back bonds. Its own record lists a doubt.", "r²SCAN+rVV10": -3.35, "RPBE": -2.66, "rev-vdW-DF2": -3.08}, {"member": "8.3 per nm², or 1 for each (1×1) cell of the unreconstructed face", "note": "The added atoms lie on the surface, and break none of its back bonds. Its own record lists a doubt.", "r²SCAN+rVV10": -3.22, "RPBE": -2.48, "rev-vdW-DF2": -2.95}, {"member": "12.4 per nm², or 3/2 for each (1×1) cell of the unreconstructed face", "note": "The added atoms lie on the surface, and break none of its back bonds. Its own record lists a doubt.", "r²SCAN+rVV10": -2.79, "RPBE": -1.93, "rev-vdW-DF2": -2.54}, {"member": "16.5 per nm², or 2 for each (1×1) cell of the unreconstructed face", "note": "Back bonds broken in the cell: 5. Added atoms that lie beneath a neighbour: 1. Atoms other than H, N, O, S and halogens that lie over 1.2 Å from the starting places that they best match: 1 Mo (up to 4.9 Å; 1 lifted by over 1.5 Å, and at most 4.7). Its own record lists a doubt.", "r²SCAN+rVV10": -2.32, "RPBE": -1.62, "rev-vdW-DF2": -2.1}], "agreement": {"margin": 0.03, "all methods": {"on_each_member's_sign": {"agree": 7, "disagree": 0}, "on_each_pair's_order": {"agree": 20, "disagree": 0, "too_close_to_tell": 1}}, "RPBE against r²SCAN+rVV10": {"on_each_member's_sign": {"agree": 7, "disagree": 0}, "on_each_pair's_order": {"agree": 20, "disagree": 0, "too_close_to_tell": 1}, "mean_difference": 0.683, "mean_absolute_difference_as_percent_of_the_mean_size": 21.3, "mean_absolute_difference_in_changes_between_members_as_percent_of_their_mean_size": 20.8}, "rev-vdW-DF2 against r²SCAN+rVV10": {"on_each_member's_sign": {"agree": 7, "disagree": 0}, "on_each_pair's_order": {"agree": 20, "disagree": 0, "too_close_to_tell": 1}, "mean_difference": 0.26, "mean_absolute_difference_as_percent_of_the_mean_size": 8.1, "mean_absolute_difference_in_changes_between_members_as_percent_of_their_mean_size": 3.9}}}, {"quantity": "the change of the work function, in eV", "methods_and_checks": [{"for": ["1.0 per nm², or 1/8 for each (1×1) cell of the unreconstructed face", "2.1 per nm², or 1/4 for each (1×1) cell of the unreconstructed face", "4.1 per nm², or 1/2 for each (1×1) cell of the unreconstructed face", "6.2 per nm², or 3/4 for each (1×1) cell of the unreconstructed face", "8.3 per nm², or 1 for each (1×1) cell of the unreconstructed face", "12.4 per nm², or 3/2 for each (1×1) cell of the unreconstructed face"], "about": "r²SCAN+rVV10, on the lowest structures that a search on learned potentials and DFT's relaxations found. A mean or a change counts from the starting surface. RPBE and rev-vdW-DF2 are single points on the r²SCAN+rVV10 structures and lattice, and of those only rev-vdW-DF2 has dispersion. The cell keeps the untreated lattice, so a modified layer can be strained. Energies have no zero-point, thermal or spin–orbit terms, and none is a barrier. Against measurements, r²SCAN+rVV10 overbound atoms on metals by a mean 12% of their bonds (28% for halogens), where RPBE erred by 5%, and its shifts of levels were off by 38%. Both missed our marks."}, {"for": ["16.5 per nm², or 2 for each (1×1) cell of the unreconstructed face"], "about": "r²SCAN+rVV10, on the lowest structures that a search on learned potentials and DFT's relaxations found. A mean or a change counts from the starting surface. RPBE and rev-vdW-DF2 are single points on the r²SCAN+rVV10 structures and lattice, and of those only rev-vdW-DF2 has dispersion. The cell keeps the untreated lattice, so a modified layer can be strained. Energies have no zero-point, thermal or spin–orbit terms, and none is a barrier. Against measurements, r²SCAN+rVV10 overbound atoms on metals by a mean 12% of their bonds (28% for halogens), where RPBE erred by 5%, and its shifts of levels were off by 38%. Both missed our marks. A rebuilt layer's shift of levels depends on the structure that its search ended in, which all the methods share. In 76 such layers a second search moved it by a mean 22% (0.24 eV) in r²SCAN+rVV10, and by up to 2 eV, with a change of sign. It moved 78 plain overlayers' shifts by a mean 4%, and seven of those by 0.05 to 0.5 eV."}], "members": [{"member": "1.0 per nm², or 1/8 for each (1×1) cell of the unreconstructed face", "note": "Its own record lists a doubt.", "r²SCAN+rVV10": 0.18, "RPBE": 0.21, "rev-vdW-DF2": 0.18}, {"member": "2.1 per nm², or 1/4 for each (1×1) cell of the unreconstructed face", "note": "Its own record lists a doubt.", "r²SCAN+rVV10": 0.34, "RPBE": 0.38, "rev-vdW-DF2": 0.32}, {"member": "4.1 per nm², or 1/2 for each (1×1) cell of the unreconstructed face", "note": "Its own record lists a doubt.", "r²SCAN+rVV10": 0.66, "RPBE": 0.73, "rev-vdW-DF2": 0.62}, {"member": "6.2 per nm², or 3/4 for each (1×1) cell of the unreconstructed face", "note": "Its own record lists a doubt.", "r²SCAN+rVV10": 0.75, "RPBE": 0.82, "rev-vdW-DF2": 0.7}, {"member": "8.3 per nm², or 1 for each (1×1) cell of the unreconstructed face", "note": "Its own record lists a doubt.", "r²SCAN+rVV10": 0.83, "RPBE": 0.89, "rev-vdW-DF2": 0.77}, {"member": "12.4 per nm², or 3/2 for each (1×1) cell of the unreconstructed face", "note": "Its own record lists a doubt.", "r²SCAN+rVV10": 0.91, "RPBE": 0.89, "rev-vdW-DF2": 0.79}, {"member": "16.5 per nm², or 2 for each (1×1) cell of the unreconstructed face", "note": "Its own record lists a doubt.", "r²SCAN+rVV10": 2.03, "RPBE": 1.82, "rev-vdW-DF2": 1.55}], "agreement": {"margin": 0.03, "all methods": {"on_each_member's_sign": {"agree": 7, "disagree": 0}, "on_each_pair's_order": {"agree": 20, "disagree": 0, "too_close_to_tell": 1}}, "RPBE against r²SCAN+rVV10": {"on_each_member's_sign": {"agree": 7, "disagree": 0}, "on_each_pair's_order": {"agree": 20, "disagree": 0, "too_close_to_tell": 1}, "mean_difference": 0.00571, "mean_absolute_difference_as_percent_of_the_mean_size": 8.8, "mean_absolute_difference_in_changes_between_members_as_percent_of_their_mean_size": 15.3}, "rev-vdW-DF2 against r²SCAN+rVV10": {"on_each_member's_sign": {"agree": 7, "disagree": 0}, "on_each_pair's_order": {"agree": 20, "disagree": 0, "too_close_to_tell": 1}, "mean_difference": -0.11, "mean_absolute_difference_as_percent_of_the_mean_size": 13.5, "mean_absolute_difference_in_changes_between_members_as_percent_of_their_mean_size": 24.2}}}, {"quantity": "the energy to take off Mo(g), in eV", "methods_and_checks": ["r²SCAN+rVV10. Each value is one local removal from the lowest structure that a search found, with ligands from within 5 Å. What stays behind was only relaxed, so a value is an upper bound, and can jump by several eV between members with the atom that was within reach and how well its hole heals. All the methods share those structures, so their agreement doesn't make such a jump a trend in etching. None has been checked against a measurement. RPBE and rev-vdW-DF2 are single points on the r²SCAN+rVV10 structures and lattice, and of those only rev-vdW-DF2 has dispersion. The cell keeps the untreated lattice, so a modified layer can be strained. Energies have no zero-point, thermal or spin–orbit terms, and none is a barrier."], "members": [{"member": "1.0 per nm², or 1/8 for each (1×1) cell of the unreconstructed face", "note": "Bonds cut: 5 Mo–Mo and 1 Mo–Cl. With the rest in its lowest known form it would be 6.97 eV in r²SCAN+rVV10, by a run with a doubt. Its own record lists a doubt.", "r²SCAN+rVV10": 7.16, "RPBE": 6.73, "rev-vdW-DF2": 7.8}, {"member": "2.1 per nm², or 1/4 for each (1×1) cell of the unreconstructed face", "note": "Bonds cut: 5 Mo–Mo and 1 Mo–Cl. With the rest in its lowest known form it would be 6.97 eV in r²SCAN+rVV10, by a run with a doubt. Its own record lists a doubt.", "r²SCAN+rVV10": 7.25, "RPBE": 6.8, "rev-vdW-DF2": 7.9}, {"member": "4.1 per nm², or 1/2 for each (1×1) cell of the unreconstructed face", "note": "Bonds cut: 5 Mo–Mo and 1 Mo–Cl. Its own record lists a doubt.", "r²SCAN+rVV10": 7.22, "RPBE": 6.78, "rev-vdW-DF2": 7.89}, {"member": "6.2 per nm², or 3/4 for each (1×1) cell of the unreconstructed face", "note": "Bonds cut: 5 Mo–Mo and 2 Mo–Cl. Its own record lists a doubt.", "r²SCAN+rVV10": 6.81, "RPBE": 6.27, "rev-vdW-DF2": 7.48}, {"member": "8.3 per nm², or 1 for each (1×1) cell of the unreconstructed face", "note": "Bonds cut: 5 Mo–Mo and 2 Mo–Cl. Its own record lists a doubt.", "r²SCAN+rVV10": 6.85, "RPBE": 6.29, "rev-vdW-DF2": 7.51}, {"member": "12.4 per nm², or 3/2 for each (1×1) cell of the unreconstructed face", "note": "Bonds cut: 5 Mo–Mo and 3 Mo–Cl. Its own record lists a doubt.", "r²SCAN+rVV10": 7.7, "RPBE": 6.87, "rev-vdW-DF2": 8.22}], "agreement": {"margin": 0.03, "all methods": {"on_each_member's_sign": {"agree": 6, "disagree": 0}, "on_each_pair's_order": {"agree": 13, "disagree": 0, "too_close_to_tell": 2}}, "RPBE against r²SCAN+rVV10": {"on_each_member's_sign": {"agree": 6, "disagree": 0}, "on_each_pair's_order": {"agree": 13, "disagree": 0, "too_close_to_tell": 2}, "mean_difference": -0.542, "mean_absolute_difference_as_percent_of_the_mean_size": 7.6, "mean_absolute_difference_in_changes_between_members_as_percent_of_their_mean_size": 42.9}, "rev-vdW-DF2 against r²SCAN+rVV10": {"on_each_member's_sign": {"agree": 6, "disagree": 0}, "on_each_pair's_order": {"agree": 13, "disagree": 0, "too_close_to_tell": 2}, "mean_difference": 0.635, "mean_absolute_difference_as_percent_of_the_mean_size": 8.9, "mean_absolute_difference_in_changes_between_members_as_percent_of_their_mean_size": 14.9}}}, {"quantity": "the energy to take off MoCl₄(g), in eV", "methods_and_checks": ["r²SCAN+rVV10. Each value is one local removal from the lowest structure that a search found, with ligands from within 5 Å. What stays behind was only relaxed, so a value is an upper bound, and can jump by several eV between members with the atom that was within reach and how well its hole heals. All the methods share those structures, so their agreement doesn't make such a jump a trend in etching. None has been checked against a measurement. RPBE and rev-vdW-DF2 are single points on the r²SCAN+rVV10 structures and lattice, and of those only rev-vdW-DF2 has dispersion. The cell keeps the untreated lattice, so a modified layer can be strained. Energies have no zero-point, thermal or spin–orbit terms, and none is a barrier."], "members": [{"member": "4.1 per nm², or 1/2 for each (1×1) cell of the unreconstructed face", "note": "Bonds cut: 8 Mo–Cl and 7 Mo–Mo. It had none of its 4 ligands, and took 4 from other atoms. With the rest in its lowest known form it would be 10.82 eV in r²SCAN+rVV10, by a run with a doubt. Its own record lists a doubt.", "r²SCAN+rVV10": 12.32, "RPBE": 9.79, "rev-vdW-DF2": 11.7}, {"member": "6.2 per nm², or 3/4 for each (1×1) cell of the unreconstructed face", "note": "Bonds cut: 8 Mo–Cl and 5 Mo–Mo. It had 2 of its 4 ligands, and took 2 from other atoms. Its own record lists a doubt.", "r²SCAN+rVV10": 9.21, "RPBE": 6.41, "rev-vdW-DF2": 8.76}, {"member": "8.3 per nm², or 1 for each (1×1) cell of the unreconstructed face", "note": "Bonds cut: 5 Mo–Mo and 9 Mo–Cl. It had 2 of its 4 ligands, and took 2 from other atoms. With the rest in its lowest known form it would be 7.86 eV in r²SCAN+rVV10, by a run with a doubt. Its own record lists a doubt.", "r²SCAN+rVV10": 8.43, "RPBE": 5.17, "rev-vdW-DF2": 8.02}, {"member": "12.4 per nm², or 3/2 for each (1×1) cell of the unreconstructed face", "note": "Bonds cut: 5 Mo–Mo and 11 Mo–Cl. It had 3 of its 4 ligands, but by the net change it left 1 of those behind, and took 2 from other atoms. With the rest in its lowest known form it would be 3.87 eV in r²SCAN+rVV10. Its own record lists a doubt.", "r²SCAN+rVV10": 4.42, "RPBE": 0.17, "rev-vdW-DF2": 4.23}, {"member": "16.5 per nm², or 2 for each (1×1) cell of the unreconstructed face", "note": "Bonds cut: 1 Mo–Cl. It had 4 of its 4 ligands already. Its own record lists a doubt.", "r²SCAN+rVV10": 0.75, "RPBE": -0.32, "rev-vdW-DF2": 0.72}], "agreement": {"margin": 0.03, "all methods": {"on_each_member's_sign": {"agree": 4, "disagree": 1}, "on_each_pair's_order": {"agree": 10, "disagree": 0}}, "RPBE against r²SCAN+rVV10": {"on_each_member's_sign": {"agree": 4, "disagree": 1}, "on_each_pair's_order": {"agree": 10, "disagree": 0}, "mean_difference": -2.78, "mean_absolute_difference_as_percent_of_the_mean_size": 39.6, "mean_absolute_difference_in_changes_between_members_as_percent_of_their_mean_size": 25.4}, "rev-vdW-DF2 against r²SCAN+rVV10": {"on_each_member's_sign": {"agree": 5, "disagree": 0}, "on_each_pair's_order": {"agree": 10, "disagree": 0}, "mean_difference": -0.34, "mean_absolute_difference_as_percent_of_the_mean_size": 4.8, "mean_absolute_difference_in_changes_between_members_as_percent_of_their_mean_size": 5.2}}}, {"quantity": "the energy to take off MoCl₅(g), in eV", "methods_and_checks": ["r²SCAN+rVV10. Each value is one local removal from the lowest structure that a search found, with ligands from within 5 Å. What stays behind was only relaxed, so a value is an upper bound, and can jump by several eV between members with the atom that was within reach and how well its hole heals. All the methods share those structures, so their agreement doesn't make such a jump a trend in etching. None has been checked against a measurement. RPBE and rev-vdW-DF2 are single points on the r²SCAN+rVV10 structures and lattice, and of those only rev-vdW-DF2 has dispersion. The cell keeps the untreated lattice, so a modified layer can be strained. Energies have no zero-point, thermal or spin–orbit terms, and none is a barrier."], "members": [{"member": "6.2 per nm², or 3/4 for each (1×1) cell of the unreconstructed face", "note": "Bonds cut: 5 Mo–Mo and 10 Mo–Cl. It had 2 of its 5 ligands, and took 3 from other atoms. Its own record lists a doubt.", "r²SCAN+rVV10": 11.99, "RPBE": 8.81, "rev-vdW-DF2": 11.1}, {"member": "8.3 per nm², or 1 for each (1×1) cell of the unreconstructed face", "note": "Bonds cut: 5 Mo–Mo and 11 Mo–Cl. It had 2 of its 5 ligands, and took 3 from other atoms. Its own record lists a doubt.", "r²SCAN+rVV10": 10.81, "RPBE": 7.08, "rev-vdW-DF2": 9.95}, {"member": "12.4 per nm², or 3/2 for each (1×1) cell of the unreconstructed face", "note": "Bonds cut: 5 Mo–Mo and 11 Mo–Cl. It had 3 of its 5 ligands, and took 2 from other atoms. Its own record lists a doubt.", "r²SCAN+rVV10": 7.98, "RPBE": 3.35, "rev-vdW-DF2": 7.28}, {"member": "16.5 per nm², or 2 for each (1×1) cell of the unreconstructed face", "note": "Bonds cut: 1 Mo–Cl. It had 5 of its 5 ligands already. Its own record lists a doubt.", "r²SCAN+rVV10": 1.47, "RPBE": -0.24, "rev-vdW-DF2": 1.19}], "agreement": {"margin": 0.03, "all methods": {"on_each_member's_sign": {"agree": 3, "disagree": 1}, "on_each_pair's_order": {"agree": 6, "disagree": 0}}, "RPBE against r²SCAN+rVV10": {"on_each_member's_sign": {"agree": 3, "disagree": 1}, "on_each_pair's_order": {"agree": 6, "disagree": 0}, "mean_difference": -3.31, "mean_absolute_difference_as_percent_of_the_mean_size": 41.1, "mean_absolute_difference_in_changes_between_members_as_percent_of_their_mean_size": 27.1}, "rev-vdW-DF2 against r²SCAN+rVV10": {"on_each_member's_sign": {"agree": 4, "disagree": 0}, "on_each_pair's_order": {"agree": 6, "disagree": 0}, "mean_difference": -0.683, "mean_absolute_difference_as_percent_of_the_mean_size": 8.5, "mean_absolute_difference_in_changes_between_members_as_percent_of_their_mean_size": 5.8}}}]}